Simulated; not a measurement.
{"formula": "Sr5(PO4)3F", "space_group": "P6_3/m", "property": "vacancy", "of": {"defect": "F vacancy", "charge": 0}, "method": {"name": "r²SCAN supercell, relaxed in a fixed cell", "program": "dft", "known_error": "In 25 pure metals the vacancy's energy was 0.3 eV from the measured one on average and up to 1.1 eV off, and five vacancies other than O's in compounds with a gap were 0.2 to 1.1 eV too low; no alloy or metallic compound was checked, and of magnetic compounds only two oxides, whose O vacancies were 0.3 and 0.9 eV too high."}, "notes": ["It is in a supercell of 126 atoms that repeats every 12.2 Å.", "In the compound the chemical potential of F is at most its element's, and wherever it is lower, the vacancy costs less by as much.", "Only the neutral defect was calculated, though in a crystal with a gap a charged one may cost less.", "The remaining notes are on the crystal's structure and ground state.", "The gap in r²SCAN is typically 20 to 30% too narrow, by our tests."], "values": {"formation_energy_with_its_atom_put_in_its_element_eV": 6.75, "the_same_with_no_atom_moved_eV": 6.77, "element_as": "F₂ molecules", "change_of_net_moment_muB": 1.0}, "structure": {"cell": {"a": 9.725, "c": 7.299}, "sites": [["Sr", "4f", "1/3", "2/3", -0.0003], ["Sr", "6h", 0.0143, 0.2545, 0.25], ["P", "6h", 0.4001, 0.3679, 0.25], ["O", "6h", 0.1494, 0.6688, 0.25], ["O", "6h", 0.5362, 0.1197, 0.25], ["O", "12i", 0.0845, 0.3448, 0.5789], ["F", "2a", 0, 0, 0.25]], "relaxed_in": "r²SCAN", "starting_structure": "a measured one from the Crystallography Open Database"}, "ground_state": {"method": "r²SCAN", "program": "dft", "energy_above_hull_meV_per_atom": 0, "magnetic_order": "none"}, "notes_on_the_results": {"notes": ["Relaxing moves the nearest atoms: 3 Sr by 0.04 Å outwards.", "The crystal's gap in r²SCAN is 6.06 eV, and the vacancy leaves 1.0 electrons in it, about 3.9 eV above the valence band, and 1.0 empty states in it, about 5.5 eV above the valence band.", "A learned potential (PET-OMat) gave DFT its first guess. It also pushed the atoms around this vacancy to look for other minima, and the lowest that it reached in that way led DFT to the same energy as another starting structure."]}, "run_times": {"this_property": ["The learned potential PET-OMat, relaxations of a supercell with a vacancy (125 atoms, 1 defect position): 3.5 min on 16 vCPUs (AMD EPYC).", "r²SCAN relaxation in a fixed cell, 5 runs (4 k-points): from 39 s (125 atoms, 7 steps) to 84 s (125 atoms, spin-polarised, 5 steps) on 16 vCPUs (AMD EPYC), summing to 4.5 min.", "r²SCAN single point, 8 runs: from 15 s (42 atoms, 81 k-points) to 2.6 min (125 atoms, 3×3×3 k-mesh, spin-polarised) on 16 vCPUs (AMD EPYC), summing to 7.0 min.", "r²SCAN single point (42 atoms, 12 k-points): 13 s on 4 vCPUs (AMD EPYC).", "Together these used 4.0 vCPU-hours.", "Its runs, timed or not, include those on the perfect crystal, but not any shared ones behind its element's energy."]}}